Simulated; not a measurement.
{"formula": "In3Ga4Sn", "space_group": "Pmmn", "property": "optical response and colour of a metal", "method": {"name": "r²SCAN", "program": "dft", "known_error": "In our tests on 21 metals, its reflectance near 633 nm missed the measured one by 4 percentage points in the median, but by 19 to 28 in copper, TiN and AuAl₂, and in an earlier test by 38 in VN."}, "notes": ["The spectrum is that of independent particles, without local fields or spin–orbit coupling. The free electrons' damping isn't calculated, but taken as 0.1 eV. The transitions between bands are smeared by 0.1 eV, and their lifetimes, which would smooth peaks and dips, are left out.", "A reflectance is a flat surface's at normal incidence, and the colour is that of its mirror reflection in daylight. They and ε are means over polarisations. The film is free-standing and has that mean ε, and the sunlight is AM1.5G. The sphere is far smaller than the wavelength, and a value for a range is a mean over photon energy.", "The lowest plasmon is taken as the first energy at which ε₁ rises through zero with an ε₂ under 2, or under 5 if that zero is sharp. The strongest peak of energy loss can lie far higher. Over 8 eV ε₁ often grazes zero, so the plasmon can be many eV wide, and another zero could have counted. Its energy hasn't been tested against measurement.", "The remaining notes are on the crystal's structure and ground state.", "r²SCAN puts grey tin, the reference for Sn, about 0.1 eV per atom too far below white tin, the metal (against the real difference in Mehl et al., arXiv:2010.07168). So a metal's formation energy can be about 0.1 eV too high for each Sn atom, as our fit to measured intermetallics also finds, with a wide scatter. That changes its energy above the hull only where elemental Sn is a competing phase."], "values": {"unscreened_plasma_energy_of_free_electrons_eV": 6.51, "least_unscreened_plasma_energy_over_polarisations_eV": 5.41, "polarisation_of_plasmon_and_onset": "along a", "lowest_plasmon_eV": 12.42, "interband_onset_eV": null, "reflectance_percent": {"450 nm": 86, "550 nm": 85, "633 nm": 85, "650 nm": 85}, "permittivity_at_633_nm": {"ε1": -40, "ε2": 26}, "interband_ε2": {"0.5 eV": 215, "0.75 eV": 141, "1 eV": 95, "1.25 eV": 64, "1.5 eV": 45, "2 eV": 24, "3 eV": 8.1, "5 eV": 1.7}, "plasmonic_quality_−ε1/ε2_at_633_nm": 1.5, "colour_CIELAB": {"L*": 94, "a*": 0, "b*": 0, "C*": 1}, "sunlight_absorbed_by_an_opaque_piece_percent": 14, "daylight_through_a_10_nm_film_percent": 11, "width_of_hyperbolic_range_eV": 0.0, "absorption_of_a_small_sphere_in_water_um2_per_um3": {"400 to 700 nm": 4.7, "700 to 1350 nm": 1.2}, "mean_interband_ε2_from_800_to_2500_nm": 103}, "structure": {"origin_choice": 2, "cell": {"a": 3.995, "b": 6.16, "c": 14.927}, "sites": [["In", "2a", 0.25, 0.25, 0.0512], ["In", "4e", 0.25, 0.5055, 0.8046], ["Ga", "2a", 0.25, 0.25, 0.6358], ["Ga", "2b", 0.25, 0.75, 0.0895], ["Ga", "4e", 0.25, 0.0413, 0.3472], ["Sn", "2b", 0.25, 0.75, 0.5106]], "relaxed_in": "r²SCAN", "starting_structure": "a calculated one from the Alexandria database"}, "ground_state": {"method": "r²SCAN", "program": "dft", "energy_above_hull_meV_per_atom": 95, "magnetic_order": "none"}, "notes_on_the_results": {"notes": ["The free electrons' plasma energy is 6.51 eV (7.5 along a, 6.5 along b and 5.4 along c). The plasmon is given for light polarised along a, where the crystal conducts best. With the transitions between bands, the lowest plasmon lies at 12.42 eV, where that polarisation's ε₁ rises through zero and ε₂, with the free electrons' part, is 0.14.", "For light polarised along a, the ε₂ of the transitions between bands is already over 1 at 0.3 eV, the lowest energy that is looked at, so no onset is given. A clear window, in which it stays under 1 just above the plasmon, is looked for only where the plasmon lies under 5 eV.", "The absorption of a small sphere of it in water has no strong, clear peak between 0.5 and 5 eV, but rises to 60 μm² per μm³ by 5 eV. The sphere's plasmon needs ε₁ near −3.5 and a small ε₂."]}, "run_times": {"this_property": ["r²SCAN single point with independent-particle optics (16 atoms, 160 k-points, 80-point k-mesh for the optics, 213 bands, k·p interpolation between the k-points): 5.4 min on 4 vCPUs (Intel Xeon)."]}}